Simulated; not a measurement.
{"formula": "K4ScNp3Se8", "space_group": "R-3m", "property": "relaxed structure and formation energy", "method": {"name": "r²SCAN+rVV10", "program": "dft", "known_error": "On compounds of Pa to Cm in our tests, with or without rVV10, it missed over 50 measured formation enthalpies by 0.07 to 0.08 eV per atom and 147 volumes by 2.2% on average."}, "notes": ["A learned potential took the relaxation's first steps, and DFT finished it. No distortion of lower symmetry was looked for, except any that an order of spins or orbitals brings, so the crystal may be unstable against one.", "The values with spin–orbit coupling rest on a further run, with no atom moved and the spins started along c. All the others leave it out. With Pa to Cm we haven't tested the coupling's effect on the formation energy against measurement, and it can differ much between functionals and between programs.", "The hull is built from a list of measured and predicted phases of these elements, in the same method. Most of those were relaxed by a learned potential and then loosely by DFT, which in a few left the potential's cell as it was.", "In our tests the cohesive energies of 22 transition metals missed by 0.4 eV per atom on average, and a compound carries its elements' errors in proportion.", "In our tests the cohesive energies of Th to Cm missed by up to 1 eV per atom.", "A label such as K1 counts that element's sites, in the structure's order.", "The formation energy is relative to bcc K, hcp Sc (ferromagnetic in r²SCAN+rVV10, unlike the real metal; the moments lower that metal by about 40 meV per Sc atom), α-Np and trigonal Se.", "Our list of phases has no other structure of this formula, so none was compared.", "A partly filled 5f shell has several states in r²SCAN, and a calculation can end in one that is up to 0.1 eV per atom above the lowest, with another gap and another ranking of the magnetic orders.", "The moments on neptunium are the spins alone, without the orbital moment, which opposes the spin and is usually as large or larger. The real moments on neptunium, and their order, may be quite different, or they may vanish.", "Neptunium has no stable isotope, so this crystal is radioactive.", "Its two gaps alone don't show whether spin–orbit coupling has inverted the bands.", "With spin–orbit coupling a gap in r²SCAN+rVV10 is usually too narrow, unless the bands are inverted, so it needn't be nearer the real one than the gap without.", "r²SCAN+rVV10 can choose the wrong magnetic order, or give one to a crystal that really has none."], "caution": "Some of these results are doubtful; see the notes after them.", "structure": {"cell": {"a": 8.465, "c": 22.587}, "sites": [["K", "3a", 0, 0, 0], ["K", "9e", 0.5, 0, 0], ["Sc", "3b", 0, 0, 0.5], ["Np", "9d", 0.5, 0, 0.5], ["Se", "6c", 0, 0, 0.2381], ["Se", "18h", 0.1584, 0.8416, 0.5685]], "relaxed_in": "r²SCAN+rVV10", "before_relaxation": {"source": "a calculated one from the Alexandria database", "space_group": "R-3m", "cell": {"a": 8.416, "c": 22.968}, "sites": [["K", "3a", 0, 0, 0], ["K", "9e", 0.5, 0, 0], ["Sc", "3b", 0, 0, 0.5], ["Np", "9d", 0.5, 0, 0.5], ["Se", "6c", 0, 0, 0.2355], ["Se", "18h", 0.1605, 0.8395, 0.5673]]}}, "values": {"formation_energy_eV_per_atom": -1.816, "energy_above_hull_meV_per_atom": 12, "cohesive_energy_eV_per_atom": 4.58, "band_gap_eV": 0.63, "density_g_per_cm3": 5.49, "volume_Å3_per_atom": 29.2, "magnetic_order": "ferromagnetic", "kind_of_order_is_decided_in_this_method": false, "net_moment_μB_per_formula_unit": 12.0, "formation_energy_with_spin_orbit_eV_per_atom": -1.777, "band_gap_with_spin_orbit_eV": 0.32, "dimensions_of_bonding": 3, "is_polar": false, "nearest_neighbours_Å": {"Sc–Se": 2.79, "Np–Se": 2.93, "K–Se": 3.26}, "neighbours": {"K1": "6 Se at 3.39 Å [KSe₆ octahedron, angles 82 to 98°]", "K2": "6 Se at 3.26 Å [KSe₆ octahedron, angles 76 to 104°]", "Sc": "6 Se at 2.79 Å [ScSe₆ octahedron]", "Np": "6 Se (2 at 2.93 and 4 at 2.95 Å) [NpSe₆ octahedron, angles 82 to 98°]", "Se1": "3 Np at 2.93 Å and 3 K at 3.26 Å", "Se2": "1 Sc at 2.79 Å, 2 Np at 2.95 Å and 3 K (2 at 3.26 and 1 at 3.39 Å)"}, "lowest_mixture_of_other_formulas": [{"formula": "KNpSe2", "space_group": "R-3m", "share_of_atoms": 0.75, "formation_energy_eV_per_atom": -1.807, "structure_is_from": "Alexandria"}, {"formula": "KScSe2", "space_group": "R-3m", "share_of_atoms": 0.25, "formation_energy_eV_per_atom": -1.891, "structure_is_by_analogy": true}], "energy_above_that_mixture_meV_per_atom": 12}, "notes_on_the_results": {"notes": ["Through its 6 Se, Sc shares edges with 6 Np. Through its 6 Se, Np shares edges with 2 Sc and 4 Np. That count leaves out K.", "The magnetic order is undecided, since the lowest states are too close to rank with confidence.", "The gap depends on the order: in r²SCAN+rVV10 and on the same k-points, another state, with opposed spins and no net moment, has a gap that is 0.10 eV wider.", "Whether the band gap is direct is left open, since the calculated cell is nearly 4 copies of a smaller one, whose bands it folds together. r²SCAN puts the filled 5f levels of neptunium too high and the empty ones too low, so the real gap may be much wider than r²SCAN's.", "A run with spin–orbit coupling can settle in several states, so it was started both afresh and from the saved density of a run without the coupling. The start from the density gives the values with the coupling, since it ended 8 meV per Np atom below the fresh start, which had a gap of 0.21 eV. These starts can't rule out a still lower state. Each run that read the density was on the DFT code, and its time includes a repeat of the run that saved it."]}, "run_times": {"relaxation_and_ground_state": ["The learned potential PET-OMat, first guess at the structure, which DFT may not use (16 atoms): 9 s on 4 vCPUs (Intel Xeon).", "r²SCAN+rVV10 single point, 3 runs (16 atoms, spin-polarised): from 94 s (3×3×3 k-mesh, light settings) to 8.3 min (25 k-points) on 4 vCPUs (Intel Xeon), summing to 13 min.", "r²SCAN+rVV10 single point, 10 runs (spin-polarised): from 31 s (16 atoms, 98 k-points) to 8.0 min (64 atoms, 16 k-points, light settings) on 16 vCPUs, summing to 20 min.", "r²SCAN+rVV10 relaxation, with its SCF unconverged (16 atoms, 50 k-points, spin-polarised, 2 steps): 7.5 min on 16 vCPUs (Intel Xeon).", "r²SCAN+rVV10 relaxation (16 atoms, 50 k-points, spin-polarised, 6 steps): 8.3 min on 16 vCPUs (AMD EPYC).", "r²SCAN+rVV10 single point with band energies, 3 runs (16 atoms, spin-polarised): from 1.7 min (98 k-points, bands at 3 k-points) to 1.9 min (98 k-points, bands at 50 k-points) on 16 vCPUs (Intel Xeon), summing to 5.4 min.", "r²SCAN+rVV10+SOC single point with band energies, 4 runs (16 atoms, 3×3×3 k-mesh): from 5.4 min to 15 min (both of those: bands at 8 k-points) on 16 vCPUs, summing to 42 min.", "Together these used 23 vCPU-hours."]}}